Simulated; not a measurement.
{"formula": "MnWO4", "space_group": "P2/c", "property": "how the gap and the moments change with volume and pressure", "method": {"name": "a calculation under pressure, starting from the crystal as relaxed in RPBE", "program": "our DFT code", "run_in": "RPBE", "as_run": ["Our DFT code calculated the response to pressure, in RPBE."], "in_general": "The crystal is held at 2% less and more volume, or 1% if its gap is narrow, with its shape and atoms relaxed, in the ground state's own method and magnetic order. The gap is that method's own, and not a hybrid's. No slope counts where the two sides differ widely, as when another band edge or spin state takes over. Our DFT code or VASP gives each cell's forces, stress, moments and levels. Our DFT code relaxes the atoms, and our own scripts do so for VASP, whose stress they correct for its cutoff. They also choose the cells and take differences."}, "notes": ["Our DFT code calculated the response to pressure, in RPBE."], "structure": {"cell": {"a": 4.869, "b": 5.933, "c": 5.046, "beta": 91.32}, "sites": [["Mn", "2e", 0, 0.1842, 0.25], ["W", "2f", 0.5, 0.6774, 0.25], ["O", "4g", 0.2481, 0.1328, 0.6013], ["O", "4g", 0.2892, 0.3946, 0.0582]], "relaxed_in": "RPBE", "starting_structure": "a measured one from the Crystallography Open Database"}, "values": {"gap's_slope_with_the_logarithm_of_the_volume_in_eV": 3.92, "gap's_slope_with_pressure_in_meV_per_GPa": -43.9, "least_direct_gap's_slope_with_the_logarithm_of_the_volume_in_eV": 4.35, "growth_of_the_moments_for_1%_more_volume_in_%": 0.21, "bulk_modulus_under_hydrostatic_pressure_in_GPa": 89}, "notes_on_the_results": {"notes": ["Under pressure: with 2% less and more volume (steps of 0.02 in ln V), and the shape and atoms relaxed, in the same magnetic order, the pressure changes by +2.02 and −1.55 GPa, which is a bulk modulus of 89.4 GPa. Each 1% of volume changes a by 0.34%, b by 0.57% and c by 0.09%.", "The RPBE gap changes by −77 meV when squeezed and by +80 meV when stretched, so dE/d ln V is 3.92 eV and dE/dP is −43.9 meV per GPa.", "The least direct gap changes by −85 meV when squeezed and by +89 meV when stretched, so its dE/d ln V is 4.35 eV and its dE/dP is −48.6 meV per GPa.", "The integral of the spin density's size, which is 0.80 μB per atom, changes by −0.44% when squeezed and by +0.39% when stretched, so d ln m/d ln V is 0.21."]}, "run_times": {"this_calculation": ["Our DFT code, RPBE relaxation in a fixed cell, 9 runs (48 atoms, 96 k-points, spin-polarised): from 2.3 min (3 steps) to 13 min (8 steps) on 16 vCPUs (Intel Xeon), summing to 71 min.", "Our DFT code, RPBE single point with band energies, 3 runs (48 atoms, 96 k-points, spin-polarised): from 85 s (bands at 34 k-points) to 3.3 min (bands at 33 k-points) on 16 vCPUs (Intel Xeon), summing to 7.5 min.", "Together these used 21 vCPU-hours."]}}